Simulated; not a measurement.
{"formula": "Ni2Pt", "space_group": "Cmcm", "property": "band gap", "method": {"name": "HSE06, without phonons or spin–orbit coupling", "program": "dft", "known_error": "In our tests HSE06 closed several narrow gaps, of up to 0.3 eV, and an optical one of 0.75 eV. A zero can also be false where the real crystal has a lower symmetry."}, "notes": ["The remaining notes are on the crystal's structure and ground state.", "r²SCAN can give a metal moments that are too large, or that the real one lacks, and can choose the wrong order."], "structure": {"cell": {"a": 3.616, "b": 11.018, "c": 3.703}, "sites": [["Ni", "4c", 0, 0.0881, 0.25], ["Ni", "4c", 0, 0.749, 0.25], ["Pt", "4c", 0, 0.4113, 0.25]], "relaxed_in": "r²SCAN", "starting_structure": "a calculated one from the Alexandria database"}, "values": {"band_gap_eV": 0.0}, "ground_state": {"method": "r²SCAN", "program": "dft", "energy_above_hull_meV_per_atom": 7, "band_gap_eV": 0.0, "band_gap_with_spin_orbit_eV": 0.0, "magnetic_order": "ferromagnetic"}, "notes_on_the_results": {"notes": ["Neither spin has a gap at the Fermi level in HSE06."]}, "run_times": {"this_property": ["HSE06 single point with band energies (6 atoms, 288 k-points, bands at 8 k-points, spin-polarised): 9.2 min on 16 vCPUs (AMD EPYC).", "HSE06 single point (6 atoms, 288 k-points, spin-polarised): 3.7 min on 16 vCPUs (AMD EPYC).", "Together these used 3.5 vCPU-hours."]}}